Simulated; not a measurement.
{"formula": "Ba3Lu4O9", "space_group": "R32", "property": "point defect", "of": {"defect": "interstitial Lu"}, "method": {"name": "r²SCAN supercell at one k-point, searched from several starting structures in PBEsol, corrected for its size, and set against HSE06's band edges", "program": "VASP 6.6.1, with our DFT code for the band edges and the permittivity, and pydefect 0.10.1 for the correction", "known_error": "This sort of defect wasn't checked systematically, but donors' levels deeper than 0.1 eV were 0.4 eV from measured ones on average, and anion vacancies' 0.6 eV; formation energies were 0.5 eV off for Schottky and Frenkel pairs, nearly all in halides, and a like calculation of neutral oxygen vacancies was 0.8 eV off."}, "notes": ["Charges from +3 to −1 were calculated, in a supercell of 64 atoms whose images lie 10.8 Å apart. There, at one mean-value k-point, away from Γ, VASP relaxed 16 defect structures with PBEsol, and then, with r²SCAN, the best at each charge that the defect held. A relaxation stops, often at its first step in the second functional, once it is predicted to gain under 4 meV more in the first or 8 meV in the second, and that gain is counted. One that runs out of steps may have up to 50 meV left. The size correction (after Kumagai and Oba) uses a static permittivity of 21 to 58 by axis.", "Only its likeliest places were calculated, so a lower one may have been missed. Only the nearest neighbours are listed, so longer bonds may be left out.", "The remaining notes are on the crystal's structure and ground state.", "The gap in r²SCAN is typically 20 to 30% too narrow, by our tests."], "caution": "Some of these results are doubtful; see the notes after them.", "structure": {"cell": {"a": 5.999, "c": 24.889}, "sites": [["Ba", "3a", 0, 0, 0], ["Ba", "6c", 0, 0, 0.4183], ["Lu", "6c", 0, 0, 0.157], ["Lu", "6c", 0, 0, 0.2819], ["O", "9d", 0.5498, 0, 0], ["O", "18f", 0.0121, 0.4611, 0.4436]], "relaxed_in": "r²SCAN", "starting_structure": "a calculated one from the Open Quantum Materials Database"}, "values": {"stable_charges": null, "transition_levels": null, "formation_energy_with_fermi_level_at_valence_band_top_eV": null, "formation_energy_with_fermi_level_in_mid_gap_eV": null}, "ground_state": {"method": "r²SCAN", "program": "our DFT code", "energy_above_hull_meV_per_atom": 8, "magnetic_order": "none"}, "notes_on_the_results": {"notes": ["The band edges are HSE06's, by our DFT code, 4.7 eV apart. Aligned by the mean electrostatic potential, HSE06's valence-band top lies 0.97 eV below r²SCAN's, and its conduction-band bottom 0.16 eV above r²SCAN's, whose gap is 3.57 eV with the supercell's settings. Unless it is said below, a deep level stays put while those edges move, so its depth changes by that edge's shift.", "The defect's levels aren't settled, since at a charge of +2 and +1 the whole cell rearranged. Started from the same rearrangement, the perfect supercell falls by 0.52 eV in PBEsol, so at the search's rough settings the crystal itself isn't stable.", "The study goes on without counting those runs of the defect, so none of the numbers below is settled. Started from the distortion around one of the defect's states, the perfect supercell falls by 0.51 eV in PBEsol, and each state's energy may hold a gain of that kind. As the Fermi level rises through the gap, the defect's charge goes from +3 to +2, then +1, then 0. (+3/+2) lies 4.24 eV above the valence-band top and 0.46 eV below the conduction-band bottom: its electron traps itself on and around one Lu (one with 6 O neighbours). That comes from the closed shell's own orbital, counted from the band edge, which avoids the self-interaction that spreads such a carrier. This level moves with that edge, so HSE06's shift is no part of its depth. In our tests an electron that spreads this far over its neighbours came out up to 1 eV deeper than in HSE06, where that charge often wasn't stable. (+2/+1) isn't settled: at a charge of +1, a state that holds its electron may be missing. (+1/0) isn't settled: at a charge of +1, a state that holds its electron may be missing. It isn't known whether the defect can turn negative.", "At a charge of +3, it has 6 O at 2.07 to 2.40 Å, and one Ba atom has moved 1.2 Å away from it. At a charge of +2 the defect has the trapped electron. 38% of its orbital is on one Lu, with 20% on one Ba and 8% on another Lu nearby. The first Lu's 6 bonds to O, of 2.07 to 2.40 Å, change by between −0.08 and +0.30 Å. The Lu moves 0.19 Å relative to those neighbours.", "Formation energy, not settled: −0.14 eV with the Fermi level in mid-gap (−7.19 eV at the valence-band top and 6.40 eV or less at the conduction-band bottom), under the conditions of growth that favour the defect most, with a chemical potential, counted from the element at 0 K, of −1.36 eV for Lu, in equilibrium with elemental Ba and solid BaLu₂O₄ from the Materials Project. Under the conditions that favour it least, it costs 6.77 eV more. Where the energy is below zero, the defect would form until it had moved the Fermi level.", "At a charge of +2 the defect can capture a hole from the valence-band top, which frees 4.24 eV. Its luminescence isn't settled, since its levels aren't, so these numbers are only for information. The atoms then move, by 6.3 amu^½ Å in mass-weighted distance, and give 0.98 eV to phonons, so the emission peaks at 3.26 eV. Of that relaxation, 0.48 eV is the correction for the cell's size, mostly for the ions' polarisation beyond it. The motion and its forces are only those within the cell. By the forces that set off that motion, the phonons' mean energy is 44 meV, and so the Huang–Rhys factor is 22. That makes the band 0.49 eV wide at half its height in the cold, and 0.59 eV at 300 K. The two states' parabolas cross 2.7 eV up, which is the classical barrier to capture without light. Any error in HSE06's gap passes into these energies.", "At a charge of +3, +2 and +1 at least one starting structure didn't settle, or rearranged the whole cell, and is left out.", "These further numbers aren't settled. States at a charge of +2 and +1 aren't counted, since the whole cell rearranged. If they are counted, then by r²SCAN's own states, at +3, +2, +1, 0 and −1, without the trapped one, (+3/+2) lies 0.84 eV below the conduction-band bottom, (+2/+1) lies 0.02 eV below the conduction-band bottom and (+1/0) lies 0.41 eV inside the conduction band. A rearranged cell's energy may include the 0.52 eV that the perfect supercell gains too.", "The remaining notes are on the crystal's structure and ground state.", "The crystal lies 8 meV per atom above another structure of this formula, one from the Materials Project in space group R3."]}, "run_times": {"this_property": ["Our DFT code, r²SCAN single point (16 atoms, 49 k-points): 8 s on 4 vCPUs (AMD EPYC).", "Our DFT code, HSE06 single point with band energies (16 atoms, 25 k-points, bands at 4 k-points): 2.3 min on 16 vCPUs (Intel Xeon).", "Our DFT code, r²SCAN single point with band energies (16 atoms, 108 k-points, bands at 4 k-points): 12 s on 4 vCPUs (AMD EPYC).", "Our DFT code, r²SCAN DFPT Γ-point phonons, permittivity and Born charges with their ground state (16 atoms, 49 k-points, further k-points of its own for the field's response): 56 s on 16 vCPUs (AMD EPYC).", "pydefect, finite-size charge corrections, 25 runs: 2 to 7 s each on 4 vCPUs (AMD EPYC), summing to 76 s.", "Its runs, timed or not, include those on the perfect crystal, and any on an element, but not those behind its hull of competing phases."]}}